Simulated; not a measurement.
{"formula": "La4CoAg3", "space_group": "P4/mmm", "property": "magnetocrystalline anisotropy and orbital moments", "method": {"name": "r²SCAN with spin–orbit coupling, in the projected form, by second variation, summed by tetrahedra", "program": "dft", "known_error": "On 20 ferromagnetic metals in our tests, given their measured structures and orders, it had the measured easy direction for 16 and the anisotropy constant within a factor of two for 10, but another order can reverse its sign. r²SCAN has no unique form for spins that can tilt. On 60 random magnets with small cells, in the DFT code but with smearing, older PAW data and coarser k-meshes, the spin–orbit part in its multicollinear form, which we trust less, differed from the projected form's by a median of 21%, and had the other sign for 6. In the projected form, second variation came within 10% of self-consistent runs for 56 of the 58 of those that had both."}, "notes": ["The anisotropy is for 0 K, and includes the dipolar energy. We haven't tested the orbital moments against measurements.", "An element's sites are numbered as they come in the structure.", "The remaining notes are on the crystal's structure and ground state.", "r²SCAN puts the magnetic metals Cr, Fe and Co too low in energy beside many of their compounds, so one that has been made can seem unstable, most of all where that element is among its competing phases.", "r²SCAN can give a metal moments that are too large, or that the real one lacks, and can choose the wrong order."], "values": {"anisotropy_constant_MJ_per_m3": 0.054, "anisotropy_energy_meV_per_magnetic_atom": 0.071, "easy_axis": "c", "direction_is_clear_of_the_k_point_error": true, "orbital_moments_μB": {"spins along c": {"La1": -0.009, "La2": -0.005, "Co": 0.069}, "spins along a": {"La1": -0.009, "La2": 0.001, "Co": 0.069}}}, "structure": {"cell": {"a": 3.703, "c": 15.441}, "sites": [["La", "2g", 0, 0, 0.1108], ["La", "2g", 0, 0, 0.3717], ["Co", "1c", 0.5, 0.5, 0], ["Ag", "1d", 0.5, 0.5, 0.5], ["Ag", "2h", 0.5, 0.5, 0.2432]], "relaxed_in": "r²SCAN", "starting_structure": "a calculated one from the Alexandria database"}, "ground_state": {"method": "r²SCAN", "program": "dft", "energy_above_hull_meV_per_atom": 38, "magnetic_order": "antiferromagnetic"}, "notes_on_the_results": {"notes": ["In the calculated order, spins are parallel out to 15.27 Å, and opposed in all of the Co–Co pairs at 15.44 Å and in none at 15.71 Å. The real crystal's pattern can be another.", "Spin–orbit coupling is added to the collinear state by second variation. In r²SCAN the spin moments within atomic spheres are La1 ±0.17, La2 ±0.07, Co ±1.63 μB.", "The easy axis is c. Spins at right angles to it, along a, cost 0.071 meV per magnetic atom more, so K = 0.054 MJ/m³, to within about 0.013 from the k-points and how they are summed.", "In meV per magnetic atom, the energy along a less that along c is made of +0.045 from spin–orbit coupling in second variation with smearing, +0.034 from removing the smearing and −0.008 from the dipolar fields between the atoms (without a sample's shape). Half the change in each element's spin–orbit energy is La +0.044, Co −0.021, Ag +0.022. That splits what two elements cause together equally between them, and would add up to the first part if second order were exact. The shares leave out what removing the smearing adds, so they are at best a rough guide to which element causes the anisotropy.", "Orbital moments are means over a site's atoms, projected on orthogonalised (Löwdin) atomic orbitals, in second variation, and positive where parallel to the atom's spin.", "The dipolar part is summed over the spin density of the run without spin–orbit coupling. It leaves out each atom's field on itself, taking an atom to be all the points that lie nearest to it.", "In its projected form, r²SCAN sees the spin density only along the direction that is being tested, so a tilt of the spins away from that direction has no exchange field.", "The finest k-mesh has 784 points. The directions' energies are summed on it by tetrahedra, which have no smearing but converge more slowly with the k-mesh. The density, the spin and orbital moments and the elements' shares have a Gaussian smearing of 0.1 eV. The PAW data and the cutoff, of 561 eV, are the defaults of the DFT code."]}, "run_times": {"this_property": ["r²SCAN single point (16 atoms, 98 k-points, spin-polarised): 96 s on 8 vCPUs (Intel Xeon).", "NumPy and SciPy, dipolar sum over the spin density: 17 s on 8 vCPUs (Intel Xeon).", "r²SCAN single point with force-theorem magnetic anisotropy, continued from the converged state, 2 runs (16 atoms, 98 k-points, spin-polarised): 2.3 min and 7.3 min (784-point k-mesh for the non-self-consistent bands) on 8 vCPUs (Intel Xeon).", "Together these used 91 vCPU-minutes."]}}